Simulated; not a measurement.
{"film": "amorphous In–Ga–Zn oxide (In:Ga:Zn = 2:1:2)", "defect": "one H in an oxygen vacancy", "method": "Plane-wave PAW DFT in VASP 6.6.1, with the potentials In_d, Ga_d_GW, Zn, O and H, at 450 eV, in a periodic amorphous cell of about 72 metal atoms, made self-consistent at the one k-point (¼, ¼, ¼). Each run begins with a rough one in PBEsol, which in a charged cell gives a BRMIX warning, as it starts from neutral atoms. Every run is a single point at a structure that r²SCAN relaxed in our DFT code, in a cell that a learned potential had quenched. A defect's structure is a minimum from a search about one site. It needn't be the lowest there, nor its charge the stable one. The cell has one defect for about 100 O, and a uniform background cancels any charge. Its O are matched to the perfect film's by the least movement, which also names any vacant site, and a distance from the defect is from the nearest of that site and its H. r²SCAN and LAK are meta-GGAs, and HSE06 is a screened hybrid. A quadrupole coupling, as NMR sees it, is C_Q = eQV_zz/h, where V_zz is the largest principal value in size of the electric field gradient at the nucleus, with the atoms at rest and no spin. η is that tensor's asymmetry, from 0 to 1, and near 1 the sign of C_Q means little. Q is 2.85783 for ²H, −25.58 for ¹⁷O, 772 for ¹¹⁵In, 107 for ⁷¹Ga and 122 for ⁶⁷Zn, in mb (Pyykkö, Mol. Phys. 116, 1328, 2018), the last good to 8%. The cores are frozen, so their polarisation is left out. The atoms described are any H, any hydroxyl's O, the nearest metal to any H on metal and, where electrons are trapped, the nearby metal or pair of metals whose spheres gain most s electrons in r²SCAN. Beside an H, those must also match the metals that hold the electrons in our DFT code. If that leaves no O or no metal, the most changed one is added, which is that within 4 Å whose 1s level the defect moves most, up or down. In, Ga and Zn count as bonded to O within 2.65, 2.35 and 2.5 Å, and to H within 2.45, 2.2 and 2.25, and H to O within 1.3.", "film's_making": "The film is modelled by 7 cubic, periodic and stoichiometric cells of 161 atoms, with no surface and no hydrogen of their own. A learned potential cooled each from a melt, at 10 K/ps from 1,900 to 700 K, at no pressure. 1 more of this film's cells was dropped for beginning to crystallise. r²SCAN relaxed the cells to zero pressure, though a cube keeps a shear stress of about 1 GPa, and aged them: it put a vacancy (neutral, and +2) or a proton at each O, or a hydride beside each metal atom, relaxed, undid that and relaxed again, and kept any form that was over 0.04 eV lower with no O–O or metal–metal bond. A wider search can still find lower ones. A sputtered or ALD film isn't made so, and its structure may differ.", "known_errors": "Against PySCF's r²SCAN with all electrons in 11 small molecules, the gradients at In, Ga and Zn were on average 10 to 12% too small with the usual potentials, and 2 to 4% with semicore ones, which free the next s and p shells. With either they were about 4% too small at O, and 3% too large at H. In four cells of amorphous InGaZnO₄, semicore potentials raised In's by 10%, Ga's by 9% and Zn's by 4%. No value here is corrected for that. In five defects' cells with the usual potentials, a cutoff of 600 eV or four k-points moved an element's in r²SCAN by under 1% on average. No larger cell was tried, and no second code has repeated a film.", "lab_check": "Against seven measured couplings of Zn, Ga and O in crystalline oxides and hydroxides, r²SCAN's median miss was 20%, which misses our bar of 15%, LAK's 20% and HSE06's 18%. r²SCAN's were 20 to 26% too small at three Ga, 43% at the one Zn, and up to 17% too large at three O. With semicore potentials, which we tried afterwards, its median miss was 18%. We found none at In or H, or in a film.", "series": "Quadrupole couplings: single H atoms in oxygen vacancies in amorphous In–Ga–Zn oxide (In:Ga:Zn = 2:1:2)", "cell": {"name": "cell 3, site 115, from a later search", "atoms_with_no_defect": "In28 Ga14 Zn28 O91", "side_Å": 12.62, "film's_density_g/cm³": 6.03}, "charge": "−1", "hydrogen_is": "H on metal", "metals_about_the_vacant_site_in_the_perfect_film": "In3Ga", "atoms_within_4_Å_of_the_defect_or_described_below,_by_their_numbers_in_this_cell,_xyz_in_Å": "the vacant site: -0.46 0.54 -0.38; H 160: 0.00 0.00 0.00; Ga 38: -0.03 1.58 -1.83; In 2: 1.06 0.27 1.58; In 17: -0.52 -1.85 -0.03; In 12: -2.46 1.27 -0.91; O 119: 1.23 -1.83 1.22; O 137: 1.79 1.27 -1.59; O 78: 1.12 2.38 1.00; O 138: -2.33 -1.31 0.87; O 116: -2.46 -0.76 -1.93; O 112: -0.84 0.69 2.67; O 101: 0.56 -2.22 -1.82; O 142: -0.17 0.56 -3.49; O 118: -1.86 3.22 0.46; Ga 28: 2.54 2.17 -0.19; O 147: 3.24 0.66 0.74; O 111: -0.06 3.53 -2.14; In 18: -2.83 -0.14 2.47; In 27: -1.47 2.78 2.50; O 149: -2.96 1.93 -2.99; Zn 45: -0.55 4.42 -0.42; In 16: -2.22 0.09 -3.83; O 76: 1.82 0.00 3.53; O 105: -0.88 -3.87 0.32", "about_this_form": ["In r²SCAN this form's highest filled level lies over the conduction edge or within 0.3 eV of it, so in a larger cell the band may take its electrons.", "Its H is bonded as at charge +1, and metals nearby trap the two further electrons. Except in Ga-rich films with no In, such forms nearly always lie over their site's form at +1 in HSE06, even with the Fermi level at the conduction edge."], "nuclei": [{"nucleus": "²H of atom 160", "is": "an H on metal", "neighbours_(and_how_many_O_each_metal_has)": "In at 1.92 Å (5 O), In at 1.92 Å (4 O); nearest O at 2.52 and 2.71 Å", "C_Q_MHz": {"r²SCAN": -0.034, "LAK": -0.035, "HSE06": -0.035}, "η": {"r²SCAN": 0.92, "LAK": 0.92, "HSE06": 0.94}}, {"nucleus": "¹⁷O of atom 149", "is": "the most changed O within 4 Å", "neighbours_(and_how_many_O_each_metal_has)": "In at 2.02 Å (5 O), In at 2.16 Å (5 O), In at 2.24 Å (4 O)", "from_the_defect_Å": 3.88, "in_the_perfect_film": "In at 2.08 Å (5 O), Ga at 2.11 Å (5 O), In at 2.18 Å (5 O), In at 2.25 Å (6 O)", "moved_from_there_Å": 1.18, "in_the_perfect_film_in_r²SCAN": {"C_Q_MHz": 1.93, "η": 0.84}, "C_Q_MHz": {"r²SCAN": -2.68, "LAK": -2.51, "HSE06": -2.88}, "η": {"r²SCAN": 0.75, "LAK": 0.72, "HSE06": 0.73}}, {"nucleus": "¹¹⁵In of atom 2", "is": "the nearest metal to an H on metal", "neighbours": "O at 2.11, 2.14, 2.20, 2.23 and 2.37 Å; H at 1.92 Å; nearest metal Zn at 2.96 Å", "from_the_defect_Å": 1.92, "in_the_perfect_film": "O at 2.09, 2.17, 2.20, 2.22, 2.28 and 2.40 Å; nearest metal Ga at 3.00 Å", "moved_from_there_Å": 0.26, "in_the_perfect_film_in_r²SCAN": {"C_Q_MHz": 158, "η": 0.94}, "C_Q_MHz": {"r²SCAN": 223, "LAK": 223, "HSE06": 236}, "η": {"r²SCAN": 0.31, "LAK": 0.34, "HSE06": 0.28}}, {"nucleus": "¹¹⁵In of atom 12", "is": "a metal with a share of the trapped electrons", "neighbours": "O at 2.10, 2.24, 2.28 and 2.46 Å; nearest metal Ga at 2.62 Å", "from_the_defect_Å": 2.2, "in_the_perfect_film": "O at 2.07, 2.15, 2.23, 2.25, 2.35 and 2.49 Å; nearest metal Ga at 3.12 Å", "moved_from_there_Å": 0.7, "s_electrons_gained_in_r²SCAN": 0.18, "in_the_perfect_film_in_r²SCAN": {"C_Q_MHz": -259, "η": 0.18}, "C_Q_MHz": {"r²SCAN": -409, "LAK": -418, "HSE06": -438}, "η": {"r²SCAN": 0.32, "LAK": 0.31, "HSE06": 0.31}}, {"nucleus": "⁷¹Ga of atom 38", "is": "a metal with a share of the trapped electrons", "neighbours": "O at 1.86, 1.95 and 1.98 Å; nearest metal In at 2.62 Å", "from_the_defect_Å": 1.84, "in_the_perfect_film": "O at 1.88, 1.89, 1.90, 1.95 and 2.11 Å; nearest metal Zn at 3.05 Å", "moved_from_there_Å": 0.19, "s_electrons_gained_in_r²SCAN": 0.15, "in_the_perfect_film_in_r²SCAN": {"C_Q_MHz": -3.6, "η": 0.93}, "C_Q_MHz": {"r²SCAN": -26.0, "LAK": -27.8, "HSE06": -26.9}, "η": {"r²SCAN": 0.39, "LAK": 0.35, "HSE06": 0.38}}], "other_atoms_within_4_Å": {"columns": "the atom (and its neighbours), its distance from the defect in Å, C_Q in MHz in the perfect film in r²SCAN, the same here in r²SCAN, LAK and HSE06, and η here in r²SCAN", "rows": ["In 17 (4 O and 1 H, was 6 O) 1.92 -85 237 236 245 0.10", "O 119 (In2Zn) 2.52 4.90 4.36 3.94 4.66 0.07", "O 137 (Ga2Zn) 2.66 4.38 4.58 4.30 4.76 0.36", "O 78 (In2Ga, was In2GaZn) 2.79 1.92 3.43 3.22 3.60 0.33", "O 138 (In2Zn, was In3Zn) 2.81 2.88 4.32 3.90 4.60 0.78", "O 116 (In3) 2.85 3.95 2.04 1.87 2.23 0.93", "O 112 (In3Zn) 2.88 3.32 3.25 3.07 3.40 0.22", "O 101 (In3) 2.92 5.69 5.85 5.44 6.14 0.14", "O 142 (In3Ga) 3.12 -1.86 -2.11 -1.97 -2.13 0.71", "O 118 (In2Zn2) 3.14 1.95 -1.84 -1.77 -2.02 1.00", "Ga 28 (4 O) 3.34 -25.1 -18.2 -18.4 -19.0 0.79", "O 147 (In2GaZn) 3.39 1.10 1.33 1.32 -1.33 0.98", "O 111 (In2GaZn) 3.50 2.42 1.69 1.57 1.67 0.36", "In 18 (5 O) 3.76 271 -200 -198 -210 0.81", "In 27 (6 O) 3.78 211 -263 -262 -278 0.74", "Zn 45 (4 O) 3.88 18.2 23.7 24.4 24.1 0.19", "In 16 (5 O) 3.91 -167 -167 -166 -175 0.95", "O 76 (InZn3) 3.97 1.09 1.19 1.14 1.28 0.83", "O 105 (In2Ga) 3.98 5.73 5.96 5.57 6.17 0.15"]}, "run_times": ["r²SCAN ground state, with core levels and field gradients, in VASP, 2 runs (161 atoms): 564 to 785 s each on 16 vCPUs (AMD EPYC).", "LAK ground state, with core levels and field gradients, in VASP (161 atoms): 845 s on 16 vCPUs (AMD EPYC).", "HSE06 ground state, with core levels and field gradients, in VASP (161 atoms): 2,849 s on 16 vCPUs (Intel Xeon)."]}